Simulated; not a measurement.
{"material": "amorphous SiO₂/largely crystalline HfO₂ with an oxide layer of 50% Al and 50% In", "family": "dipole layers between amorphous silica and largely crystalline hafnia", "design": {"dopant": "Al", "codopant": "In", "share": 50}, "added_cations_1e14_per_cm2": {"Al": 3.63, "In": 3.63}, "method": "Learned potentials made this structure. NEP89 quenched the two films, and PET-MAD relaxed them, and then, with every mass set to 25 u, melted the middle of the stack at 5000 K, held it at 3200 K for 4.5 ps, cooled it to 1400 K in 9 ps and then to 100 K, and relaxed it. r²SCAN at 500 eV (PAW, Γ point, dipole correction) then relaxed it for up to 12 steps, towards 0.12 eV/Å. Atoms tagged 0 stayed where the potentials put them, and those tagged 2 moved as one body. The undoped stacks' and crystalline oxides' values were calculated beforehand in the DFT code, with the same PAW files. A threshold shift is the vacuum step of a blank, which is the same stack with a layer of HfO₂, less this stack's.", "check_against_measurements": "This method missed its check: for six elements, differences between mean shifts were 0.32 V off, where 0.25 was allowed and predicting no change gives 0.44. That supports a large change's direction, and not its size. The other quantities are unchecked. Measured with Al alone, in other stacks: +40 mV for each 10¹⁴/cm² (Suarez-Segovia et al., IEEE Electron Device Letters), and +0.12 V for 0.56 nm of its oxide (Zheng et al., IEEE Transactions on Electron Devices, 2022). No measured shift was compared for In.", "limits": "There is no silicon channel, gate metal or fixed charge, and the layer was put at the interface by hand. The potentials have no explicit long-range electrostatics. PET-MAD's energies favour large dipoles more than r²SCAN's do, so it probably exaggerates differences between layers. The slab's free faces can set its gap. The melt's height is fixed by an assumed volume for each oxide, which the added thickness mostly repeats.", "note": "This is one small glass. Its step scatters from glass to glass by 0.6 to 1.2 V, depending on the layer, so only the mean of many is a prediction. A state's shares are as the DFT code divides it among the atoms, and another division would give other shares.", "zero_of_the_shifts": "The blank only adds HfO₂ to HfO₂, which should shift nothing, yet its vacuum step lies 0.26 ± 0.05 V from that of the stack with no layer, for an unknown cause. So the zero of these shifts is unsure by about that much, and those from the blank were mostly more negative than the measured ones.", "threshold_shift_of_all_cells_V": {"mean": 0.037, "standard_error": 0.075, "cells": 128, "mean_from_the_stack_with_no_layer": 0.302}, "r2SCAN": {"vacuum_step_hafnia_less_silica_eV": -0.044, "slab_gap_eV": 2.626, "highest_filled_state_shares": {"O": 0.95, "Si": 0.0, "Hf": 0.05, "Al": 0.0, "In": 0.0}, "lowest_empty_state_shares": {"O": 0.52, "Si": 0.03, "Hf": 0.06, "Al": 0.02, "In": 0.37}, "threshold_shift_V": -1.884, "largest_force_left_eV_per_angstrom": 0.106, "dopants": {"Al": {"effective_coordination_number": 4.02, "oxygen_bond_angstrom": 1.796, "share_of_its_oxygens_on_Si": 0.62, "share_of_its_oxygens_on_Hf": 0.46}, "In": {"effective_coordination_number": 4.9, "oxygen_bond_angstrom": 2.166, "share_of_its_oxygens_on_Si": 0.2, "share_of_its_oxygens_on_Hf": 0.95}}, "Si_O_Si_bridges": 39, "oxygens_on_one_Si": 18, "O_O_bonds": 0}, "structure_from_the_learned_potentials": {"cell_angstrom": [10.5, 10.5, 29.0], "elements": "O O O O Si O O Si Si Si O O Si O O O O Si Si O O O O O Si Si O Si O O O O O Si Si Si O Si Si Si Si O O O O O O Si O O O O O O O O O O Si Si Si O O Si O O Si O O O Si O O O O O Hf O O Hf O O O O Hf O O O O O O O Hf O Hf O Hf O O Hf O O Hf Hf Hf Hf O Hf Hf O O Hf O O Hf O O O O O O Hf Hf O Hf O O O O O Hf Hf Hf O O Hf O Hf O O Hf O O O O Al O Al O O O Al In O In In O O O Al O In O O", "tags": "10110100000110001001000101100101011111111000110110010101111011101001000121111222212212211111221112221112111221121212212121112112121222221221122211111111111111111111", "positions_angstrom": [[2.648, 7.477, 9.997], [8.428, 9.501, 7.497], [9.141, 2.244, 11.397], [3.165, 8.643, 12.54], [6.46, 1.243, 6.02], [6.299, 6.449, 14.29], [7.334, 5.438, 5.737], [0.918, 10.482, 6.534], [5.293, 10.36, 8.265], [8.407, 6.592, 6.196], [3.147, 2.494, 6.103], [7.905, 9.34, 17.901], [6.137, 6.733, 10.539], [2.041, 4.934, 6.074], [6.105, 4.55, 7.987], [6.341, 0.931, 7.613], [4.995, 7.594, 11.312], [0.314, 2.493, 8.347], [7.405, 8.448, 8.192], [1.788, 10.357, 10.099], [0.814, 1.424, 7.257], [8.409, 8.034, 5.365], [5.873, 8.886, 7.804], [5.19, 5.478, 9.976], [0.693, 5.272, 6.941], [0.045, 9.852, 15.826], [5.712, 1.162, 12.128], [3.574, 0.929, 6.149], [9.287, 2.164, 8.74], [5.252, 2.788, 9.89], [3.861, 0.274, 7.624], [2.784, 6.133, 12.178], [2.281, 0.068, 5.636], [0.544, 9.648, 9.331], [1.156, 6.072, 12.248], [9.94, 4.629, 14.261], [5.742, 8.058, 16.342], [1.168, 6.877, 9.61], [8.898, 1.361, 10.068], [7.598, 6.363, 13.237], [3.398, 7.466, 11.445], [7.872, 6.982, 7.688], [10.147, 10.115, 5.586], [5.003, 0.852, 5.35], [9.065, 10.486, 15.58], [0.166, 8.141, 9.777], [0.218, 3.897, 7.606], [5.789, 1.369, 10.479], [1.218, 2.362, 9.723], [9.927, 5.966, 6.17], [1.153, 6.205, 8.169], [7.116, 6.19, 11.709], [7.592, 0.254, 5.36], [3.243, 1.72, 11.446], [3.555, 4.084, 8.114], [5.068, 0.073, 9.836], [4.614, 3.663, 13.259], [7.326, 1.045, 10.138], [1.793, 1.307, 10.888], [6.264, 4.364, 6.355], [4.324, 3.495, 14.843], [9.729, 10.469, 9.853], [0.66, 5.813, 10.724], [4.898, 4.13, 9.028], [5.611, 3.92, 15.764], [6.743, 2.852, 5.906], [3.355, 4.049, 6.488], [0.669, 4.895, 13.197], [0.94, 9.397, 7.738], [4.732, 4.597, 5.8], [8.635, 9.6, 5.888], [7.053, 7.875, 9.742], [4.545, 9.566, 21.834], [5.966, 1.071, 19.332], [6.343, 0.847, 16.406], [3.254, 4.262, 19.927], [6.564, 5.753, 16.283], [7.314, 0.82, 23.594], [2.016, 9.564, 21.628], [0.774, 2.567, 23.216], [7.314, 7.822, 23.606], [3.636, 2.097, 17.466], [7.314, 4.315, 23.6], [4.871, 4.32, 23.642], [9.68, 1.572, 13.133], [4.871, 7.814, 23.645], [4.55, 2.569, 21.829], [8.36, 7.818, 20.025], [5.925, 3.667, 19.219], [8.415, 4.495, 19.864], [8.185, 6.369, 17.757], [0.32, 6.774, 19.205], [6.019, 2.567, 23.223], [9.793, 9.566, 21.837], [1.928, 5.668, 16.089], [10.463, 5.44, 15.57], [4.255, 2.524, 19.255], [4.872, 0.819, 23.645], [7.265, 6.075, 21.645], [6.018, 9.566, 23.226], [3.024, 4.252, 15.404], [3.148, 7.728, 19.839], [3.176, 0.552, 16.293], [0.769, 6.067, 23.219], [7.539, 2.559, 19.471], [9.733, 8.22, 18.476], [3.565, 9.589, 17.69], [3.431, 7.817, 22.114], [6.014, 6.068, 23.226], [2.98, 6.483, 17.621], [8.434, 0.756, 20.046], [8.678, 7.818, 22.127], [8.071, 4.544, 16.01], [7.264, 9.568, 21.641], [7.122, 6.202, 19.507], [4.548, 6.069, 21.826], [10.126, 4.321, 23.647], [1.102, 4.737, 17.85], [2.067, 7.82, 23.592], [5.869, 8.099, 19.494], [9.794, 6.07, 21.833], [2.056, 5.877, 19.395], [4.471, 7.794, 18.11], [3.338, 0.874, 20.034], [3.434, 4.318, 22.111], [0.904, 1.168, 12.237], [8.545, 2.694, 17.726], [2.021, 2.569, 21.628], [6.336, 9.578, 14.095], [2.068, 4.314, 23.585], [7.207, 9.723, 16.053], [3.436, 0.817, 22.111], [8.682, 4.319, 22.126], [10.127, 0.818, 23.645], [9.797, 2.571, 21.833], [0.773, 9.564, 23.218], [1.204, 0.382, 16.296], [8.684, 0.818, 22.123], [2.067, 0.815, 23.582], [8.761, 10.195, 12.663], [6.986, 9.878, 19.62], [2.018, 6.073, 21.632], [10.125, 7.815, 23.65], [7.27, 2.573, 21.639], [7.679, 1.704, 13.928], [9.729, 8.716, 13.104], [10.418, 8.424, 16.549], [4.221, 2.015, 12.834], [0.324, 9.686, 18.998], [8.451, 7.685, 13.554], [0.643, 7.585, 12.737], [7.061, 0.301, 13.097], [9.531, 4.627, 17.648], [2.602, 7.146, 14.856], [4.756, 8.199, 14.372], [2.236, 9.738, 19.482], [9.931, 3.031, 14.48], [5.63, 6.006, 18.037], [3.963, 1.826, 14.673], [2.038, 8.568, 13.924], [0.468, 9.479, 14.226], [7.49, 2.534, 15.854], [3.267, 9.638, 14.824], [8.577, 5.107, 13.517]]}, "structure_after_r2SCAN": {"cell_angstrom": [10.5, 10.5, 29.0], "elements": "O O O O Si O O Si Si Si O O Si O O O O Si Si O O O O O Si Si O Si O O O O O Si Si Si O Si Si Si Si O O O O O O Si O O O O O O O O O O Si Si Si O O Si O O Si O O O Si O O O O O Hf O O Hf O O O O Hf O O O O O O O Hf O Hf O Hf O O Hf O O Hf Hf Hf Hf O Hf Hf O O Hf O O Hf O O O O O O Hf Hf O Hf O O O O O Hf Hf Hf O O Hf O Hf O O Hf O O O O Al O Al O O O Al In O In In O O O Al O In O O", "tags": "10110100000110001001000101100101011111111000110110010101111011101001000121111222212212211111221112221112111221121212212121112112121222221221122211111111111111111111", "positions_angstrom": [[2.614, 7.497, 9.977], [8.428, 9.501, 7.497], [9.128, 2.208, 11.422], [3.111, 8.657, 12.521], [6.46, 1.243, 6.02], [6.226, 6.435, 14.257], [7.334, 5.438, 5.737], [0.918, 10.482, 6.534], [5.293, 10.36, 8.265], [8.407, 6.592, 6.196], [3.147, 2.494, 6.103], [7.687, 9.345, 17.861], [6.1, 6.744, 10.526], [2.041, 4.934, 6.074], [6.105, 4.55, 7.987], [6.341, 0.931, 7.613], [4.955, 7.618, 11.28], [0.314, 2.493, 8.347], [7.405, 8.448, 8.192], [1.757, 10.342, 10.098], [0.814, 1.424, 7.257], [8.409, 8.034, 5.365], [5.873, 8.886, 7.804], [5.158, 5.494, 9.952], [0.693, 5.272, 6.941], [-0.084, 9.823, 15.808], [5.671, 1.188, 12.125], [3.574, 0.929, 6.149], [9.287, 2.164, 8.74], [5.235, 2.788, 9.88], [3.861, 0.274, 7.624], [2.746, 6.157, 12.159], [2.281, 0.068, 5.636], [0.516, 9.645, 9.324], [1.114, 6.101, 12.233], [9.858, 4.616, 14.2], [5.567, 8.065, 16.292], [1.14, 6.884, 9.602], [8.884, 1.363, 10.071], [7.527, 6.319, 13.218], [3.359, 7.488, 11.425], [7.872, 6.982, 7.688], [10.147, 10.115, 5.586], [5.003, 0.852, 5.35], [8.93, 10.438, 15.554], [0.125, 8.137, 9.747], [0.218, 3.897, 7.606], [5.771, 1.375, 10.482], [1.206, 2.351, 9.722], [9.927, 5.966, 6.17], [1.153, 6.205, 8.169], [7.056, 6.168, 11.684], [7.592, 0.254, 5.36], [3.208, 1.715, 11.425], [3.555, 4.084, 8.114], [5.069, 0.072, 9.835], [4.512, 3.695, 13.226], [7.308, 1.06, 10.135], [1.76, 1.289, 10.888], [6.264, 4.364, 6.355], [4.165, 3.53, 14.804], [9.698, 10.463, 9.834], [0.634, 5.82, 10.707], [4.898, 4.13, 9.028], [5.439, 3.94, 15.743], [6.743, 2.852, 5.906], [3.355, 4.049, 6.488], [0.602, 4.927, 13.166], [0.94, 9.397, 7.738], [4.732, 4.597, 5.8], [8.635, 9.6, 5.888], [7.039, 7.879, 9.739], [4.273, 9.601, 21.796], [5.718, 1.084, 19.275], [6.125, 0.836, 16.315], [2.995, 4.288, 19.885], [6.416, 5.777, 16.26], [7.042, 0.855, 23.556], [1.744, 9.599, 21.59], [0.502, 2.601, 23.178], [7.042, 7.857, 23.568], [3.432, 2.137, 17.414], [7.042, 4.35, 23.562], [4.599, 4.355, 23.604], [9.65, 1.512, 13.16], [4.599, 7.849, 23.607], [4.278, 2.603, 21.791], [8.123, 7.846, 19.977], [5.67, 3.686, 19.176], [8.168, 4.519, 19.826], [7.977, 6.376, 17.706], [0.065, 6.764, 19.167], [5.747, 2.602, 23.185], [9.521, 9.601, 21.799], [1.756, 5.699, 16.045], [10.304, 5.466, 15.507], [4.0, 2.556, 19.222], [4.6, 0.854, 23.607], [6.993, 6.11, 21.607], [5.746, 9.601, 23.188], [2.861, 4.3, 15.332], [2.903, 7.756, 19.789], [3.036, 0.573, 16.262], [0.497, 6.102, 23.181], [7.278, 2.581, 19.445], [9.506, 8.217, 18.427], [3.404, 9.617, 17.653], [3.159, 7.851, 22.076], [5.742, 6.102, 23.188], [2.77, 6.491, 17.595], [8.182, 0.778, 20.002], [8.406, 7.853, 22.089], [7.912, 4.541, 15.965], [6.992, 9.603, 21.603], [6.895, 6.239, 19.473], [4.276, 6.104, 21.788], [9.854, 4.355, 23.609], [0.895, 4.754, 17.797], [1.795, 7.855, 23.554], [5.633, 8.117, 19.465], [9.522, 6.105, 21.795], [1.818, 5.904, 19.361], [4.256, 7.805, 18.075], [3.082, 0.904, 19.988], [3.162, 4.353, 22.073], [0.871, 1.127, 12.234], [8.299, 2.691, 17.703], [1.749, 2.604, 21.59], [6.26, 9.55, 14.028], [1.796, 4.348, 23.547], [7.046, 9.733, 16.018], [3.164, 0.852, 22.073], [8.41, 4.354, 22.088], [9.855, 0.853, 23.607], [9.525, 2.605, 21.795], [0.501, 9.599, 23.18], [1.06, 0.372, 16.272], [8.412, 0.853, 22.085], [1.795, 0.85, 23.544], [8.68, 10.162, 12.627], [6.748, 9.906, 19.584], [1.746, 6.108, 21.594], [9.853, 7.85, 23.612], [6.998, 2.607, 21.601], [7.628, 1.675, 13.927], [9.643, 8.694, 13.072], [10.29, 8.389, 16.519], [4.164, 2.037, 12.816], [0.08, 9.692, 18.946], [8.407, 7.623, 13.53], [0.59, 7.618, 12.688], [7.005, 0.288, 13.07], [9.332, 4.609, 17.629], [2.45, 7.179, 14.828], [4.654, 8.216, 14.321], [1.997, 9.765, 19.437], [9.916, 3.021, 14.428], [5.43, 6.033, 17.989], [3.818, 1.863, 14.63], [1.951, 8.62, 13.893], [0.354, 9.49, 14.199], [7.277, 2.548, 15.823], [3.177, 9.671, 14.783], [8.479, 5.033, 13.456]]}, "run_times": ["melt and quench of 2 cells with the learned potential PET-MAD, 64 runs (164 atoms): 1,983 to 5,738 s each on 4 vCPUs (AMD EPYC, Intel Xeon).", "r²SCAN relaxation, 128 runs (164 atoms): 97 to 1,461 s each on 16 vCPUs (AMD EPYC, Intel Xeon).", "HSE06 single point, 4 runs (164 atoms): 412 to 609 s each on 16 vCPUs (AMD EPYC)."]}